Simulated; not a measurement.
{"formula": "BaAgSF", "space_group": "P4/nmm", "property": "point defect", "of": {"defect": "Cl on S's site"}, "method": {"name": "HSE06 supercell at one k-point, with the atoms held where r²SCAN left them after a search in PBEsol, and corrected for its size", "program": "VASP 6.6.1, with our DFT code for the band gap and the permittivities, and pydefect 0.10.1 for the correction"}, "notes": ["Charges from +1 to −1 were calculated, in a supercell of 48 atoms whose images lie 9.5 Å apart. There, at one mean-value k-point, away from Γ, VASP relaxed ten defect structures with PBEsol, and then, with r²SCAN, the best at each charge that the defect held. A relaxation stops, often at its first step in the second functional, once it is predicted to gain under 4 meV more in the first or 8 meV in the second, and that gain is counted. One that runs out of steps may have up to 50 meV left. The size correction (after Kumagai and Oba) uses a static permittivity of 12.3 to 17.7 by axis.", "Only the nearest neighbours are listed, so longer bonds may be left out.", "The remaining notes are on the crystal's structure and ground state.", "r²SCAN puts Cu's and Ag's filled d levels too high, so such a compound's gap is typically 0.6 to 1.1 eV too narrow, and can close."], "caution": "Some of these results are doubtful; see the notes after them.", "values": {"host_band_gap_eV": 2.52, "stable_charges": null, "transition_levels": [{"charges": "+1/-1", "above_valence_band_eV": null, "below_conduction_band_eV": null}]}, "structure": {"origin_choice": 2, "cell": {"a": 4.245, "c": 9.37}, "sites": [["Ag", "2a", 0.75, 0.25, 0], ["Ba", "2c", 0.25, 0.25, 0.3339], ["S", "2c", 0.25, 0.25, 0.8239], ["F", "2b", 0.75, 0.25, 0.5]], "relaxed_in": "r²SCAN", "starting_structure": "a calculated one from the Materials Project"}, "ground_state": {"method": "r²SCAN", "program": "our DFT code", "energy_above_hull_meV_per_atom": 0, "magnetic_order": "none"}, "notes_on_the_results": {"notes": ["VASP then ran HSE06 on two of the defect's structures and on the perfect cell, with the atoms held. Those are the states that were stable in r²SCAN or might become so, and the hybrid hasn't tested any other charge. The valence-band top is the perfect cell's highest level, moved by r²SCAN's step from its k-point to the true top, and the gap of 2.5 eV is HSE06's by our DFT code.", "As the Fermi level rises through the gap, the defect's charge seems to go from +1 to −1. (+1/−1) isn't settled: at a charge of 0, the search for a trapped electron found only one that has at most a quarter of its orbital on any one atom, and whose depth this method can't give. Whatever that state's energy, the charges +1 and −1 cross 2.15 eV above the valence-band top and 0.38 eV below the conduction-band bottom, so the donor level is at least that deep. The charge of −1 may not be stable at all, since the state at a charge of 0 may lie lower.", "Counting from the valence-band top, the study from r²SCAN's energies, in the same gap, has (+1/−1) unsettled at 2.06 eV.", "At a charge of +1, it has 4 Ag at 3.04 to 3.08 Å, 4 Ba at 3.31 Å and 4 F at 3.57 Å, where S had 4 Ag at 2.69 Å, 4 Ba at 3.35 Å and 4 F at 3.70 Å. At a charge of −1, it has 4 F at 2.98 Å, 5 Ba at 3.07 to 3.37 Å and 4 Ag at 3.38 to 3.43 Å, where S had 4 Ag at 2.69 Å and 4 Ba at 3.35 Å, and lies 1.1 Å off the site.", "HSE06 often makes so wide a gap too narrow, by a few tenths of an eV or, in the widest, by over 2 eV, so levels may lie further from one edge or both than is given, and one just inside the true gap may be missed."], "on_the_method": {"known_error": "Twenty donors' levels were 0.13 eV from measured ones on average, but the eight deeper than 0.1 eV were 0.3 off and the worst 1.2."}}, "run_times": {"this_property": ["Our DFT code, r²SCAN single point (8 atoms, 64 k-points): 4 s on 4 vCPUs (Intel Xeon 6975P-C).", "Our DFT code, HSE06 single point (8 atoms, 64 k-points): 10 s on 16 vCPUs (AMD EPYC).", "Our DFT code, r²SCAN single point with band energies (8 atoms, 147 k-points, bands at 4 k-points): 12 s on 4 vCPUs (Intel Xeon Platinum 8259CL).", "Our DFT code, r²SCAN DFPT Γ-point phonons, permittivity and Born charges with their ground state (8 atoms, 100 k-points, further k-points of its own for the field's response): 27 s on 16 vCPUs (AMD EPYC).", "pydefect, finite-size charge corrections, 17 runs: 2 to 4 s each on 4 vCPUs (AMD EPYC), summing to 42 s.", "Its runs, timed or not, include those on the perfect crystal, and the semilocal search for the defect's structures."]}}